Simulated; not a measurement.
{"formula": "BaMgAgGe2", "space_group": "I-4m2", "property": "relaxed structure and formation energy", "method": {"name": "r²SCAN", "program": "our DFT code", "known_error": "On alloys and other crystals with few anions or none in our tests, it missed measured formation enthalpies by 0.05 eV per atom and volumes by 1.5% on average. Its competing phases and elements may have used one too. Put on one zero, their energies agreed within 0.13 meV per atom in nine of ten, but about one magnetic run in fifty ended in another state."}, "notes": ["A learned potential took the relaxation's first steps, and DFT finished it. No distortion of lower symmetry was looked for, except any that an order of spins or orbitals brings, so the crystal may be unstable against one.", "The hull is built from a list of measured and predicted phases of these elements, in the same method. Most of those were relaxed by a learned potential and then loosely by DFT, which in a few left the potential's cell as it was.", "In our tests the cohesive energies of 22 transition metals missed by 0.4 eV per atom on average, and a compound carries its elements' errors in proportion.", "The states at the Fermi level are averaged over about 0.1 eV.", "The formation energy is relative to bcc Ba, hcp Mg, fcc Ag and diamond Ge.", "Our list of phases has no other structure of this formula, so none was compared."], "values": {"formation_energy_eV_per_atom": -0.479, "energy_above_hull_meV_per_atom": 0, "cohesive_energy_eV_per_atom": 3.35, "band_gap_eV": 0.0, "states_at_fermi_level_per_eV_per_atom": 0.26, "unenhanced_sommerfeld_coefficient_mJ_per_K2_per_mol_of_atoms": 0.61, "density_g_per_cm3": 5.83, "volume_Å3_per_atom": 23.64, "magnetic_order": "none", "dimensions_of_bonding": 3, "is_polar": false, "nearest_neighbours_Å": {"Ge–Ge": 2.55, "Ag–Ge": 2.76, "Mg–Ge": 2.76, "Ba–Ge": 3.48}, "neighbours": {"Ba": "8 Ge at 3.48 Å, 4 Mg at 3.63 Å and 4 Ag at 3.63 Å", "Mg": "4 Ge at 2.76 Å, 4 Ag at 3.24 Å and 4 Ba at 3.63 Å", "Ag": "4 Ge at 2.76 Å, 4 Mg at 3.24 Å and 4 Ba at 3.63 Å", "Ge": "1 Ge at 2.55 Å, 2 Mg at 2.76 Å, 2 Ag at 2.76 Å and 4 Ba at 3.48 Å"}, "lowest_mixture_of_other_formulas": [{"formula": "Ba2AgGe3", "space_group": "Fddd", "share_of_atoms": 0.522, "formation_energy_eV_per_atom": -0.621, "structure_is_by_analogy": true}, {"formula": "Mg2Ge", "space_group": "Fm-3m", "share_of_atoms": 0.261, "formation_energy_eV_per_atom": -0.351, "structure_is_from": "the Materials Project"}, {"formula": "Mg3Ag13", "space_group": "P4mm", "share_of_atoms": 0.139, "formation_energy_eV_per_atom": -0.098, "structure_is_by_analogy": true}, {"formula": "BaGe2", "space_group": "Pnma", "share_of_atoms": 0.078, "formation_energy_eV_per_atom": -0.631, "structure_is_from": "the Materials Project"}], "energy_above_that_mixture_meV_per_atom": 0}, "structure": {"cell": {"a": 4.586, "c": 11.243}, "sites": [["Ba", "2a", 0, 0, 0], ["Mg", "2c", 0, 0.5, 0.25], ["Ag", "2d", 0, 0.5, 0.75], ["Ge", "4e", 0, 0, 0.3865]], "relaxed_in": "r²SCAN", "before_relaxation": {"source": "a calculated one from the Open Quantum Materials Database", "space_group": "I-4m2", "cell": {"a": 4.597, "c": 11.446}, "sites": [["Ba", "2a", 0, 0, 0], ["Mg", "2c", 0, 0.5, 0.25], ["Ag", "2d", 0, 0.5, 0.75], ["Ge", "4e", 0, 0, 0.3866]]}}, "repeats": [{"of": "relaxation and ground state", "report": ["VASP relaxed BaMgAgGe₂ again in r²SCAN, from our DFT code's structure but with its own starting spins, with VASP's own PAW files and energies of the elements. Our DFT code's values are in brackets.", "It has space group I-4m2, with a = 4.585 Å (4.586 Å), c = 11.241 Å (11.243 Å), and no atom shifted by more than 0.002 Å within the cell.", "Formation energy: −0.483 eV per atom (−0.479).", "Volume: 23.63 Å³ per atom (23.64).", "Gap: 0.00 eV (0.00)."], "run_times": {"this_calculation": ["The learned potential PET-OMat, finite-difference Hessian to precondition DFT's relaxation, 2 runs (5 atoms): 9 s each on 4 vCPUs (AMD EPYC)."]}}], "notes_on_the_results": {"notes": ["The relaxed crystal is itself among the listed phases, one from OQMD.", "No moments survive from a start with parallel spins."]}, "run_times": {"relaxation_and_ground_state": ["The learned potential PET-MAD, first guess at the structure, which DFT may not use (5 atoms): 13 s on 4 vCPUs (AMD EPYC).", "Our DFT code, r²SCAN single point, 4 runs (5 atoms): from 7 s (256 k-points, light settings) to 17 s (864 k-points) on 4 vCPUs (AMD EPYC), summing to 45 s.", "Our DFT code, r²SCAN relaxation (5 atoms, 400 k-points, 4 steps): 15 s on 4 vCPUs (AMD EPYC).", "Our DFT code, r²SCAN single point with band energies (5 atoms, 400 k-points, bands at 153 k-points): 25 s on 4 vCPUs (AMD EPYC).", "Together these used 6.5 vCPU-minutes."]}}